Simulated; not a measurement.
{"formula": "FePdAu", "space_group": "Cmcm", "property": "Mössbauer parameters", "of": {"nucleus": "197Au"}, "method": {"name": "r²SCAN", "program": "dft", "known_error": "Those of linear gold(I) were 11 to 38% too small, and those of square-planar gold(III) up to 1.9 mm/s off, most of all where the measured one is near zero. These runs use the DFT code's usual PAW data, as the ground state did."}, "notes": ["The hyperfine field rests on the calculated magnetic order, leaves out its orbital and dipolar parts, which can be as large, and isn't given as a value. It has hardly been tested at this nucleus, and may be several times off.", "Spin–orbit coupling is left out, which can move the gradients at and beside Au. In our tests it moved some heavy elements' by next to nothing, and Bi's in Bi₂Se₃ by over half.", "The gradients are those of the magnetic state, whose order, uneven filling of the orbitals or slight distortion can give a site a gradient or an asymmetry that the structure's symmetry forbids.", "The remaining notes are on the crystal's structure and ground state.", "r²SCAN puts the magnetic metals Cr, Fe and Co too low in energy beside many of their compounds, so one that has been made can seem unstable, most of all where that element is among its competing phases.", "r²SCAN can give a metal moments that are too large, or that the real one lacks, and can choose the wrong order."], "values": {"sites": {"Au": {"isomer_shift_mm_per_s": null, "quadrupole_splitting_mm_per_s": -0.3, "Vzz_1e21_V_per_m2": -2.72, "asymmetry": 0.4, "Vzz_axis": "along c", "contact_hyperfine_field_T": null}}}, "structure": {"cell": {"a": 3.851, "b": 11.883, "c": 3.943}, "sites": [["Fe", "4c", 0, 0.0761, 0.25], ["Pd", "4c", 0, 0.4237, 0.25], ["Au", "4c", 0, 0.7485, 0.25]], "relaxed_in": "r²SCAN", "starting_structure": "a calculated one from the Alexandria database"}, "ground_state": {"method": "r²SCAN", "program": "dft", "energy_above_hull_meV_per_atom": 61, "magnetic_order": "ferromagnetic"}, "notes_on_the_results": {"notes": ["The parameters are for atoms at rest. Velocities are for the γ ray of 77.3 keV. The splitting has the sign of eQVzz, for the ground level's tabulated quadrupole moment Q of +547 mb (Stone, IAEA, INDC(NDS)-0833, 2021).", "At Au the isomer shift comes out as +1.53 mm/s.", "At Au the calculation gives a contact hyperfine field of −68.3 T, counted as positive along the crystal's net spin moment.", "By Löwdin's projections in the DFT code, Au's d orbitals hold 9.71 electrons, and dxy + dx²−y² − (dxz + dyz)/2 − dz² is 0.00, with z along the axis of Vzz. These counts move charge from anions to cations, so they compare only between sites with like neighbours, and to about 0.03 electron. A positive imbalance makes Vzz more positive, but uneven p orbitals, which aren't counted, often outweigh it.", "The isomer shift is against a source in Pt, from the density at the nucleus by a straight line that is fitted to the measured shifts of 12 sites. It misses those by nearly a fifth of their range, so the shift isn't given as a value."]}, "run_times": {"this_property": ["r²SCAN single point with electric field gradients, 3 runs (6 atoms, 4,116 k-points, spin-polarised): 59 s to 2.3 min each on 16 vCPUs (Intel Xeon), summing to 4.3 min.", "r²SCAN search for the lowest filling of the orbitals with electric field gradients (6 atoms, 4,116 k-points, spin-polarised): 2.4 min on 16 vCPUs (Intel Xeon).", "r²SCAN single point with electric field gradients on a coarser k-mesh as a check, 3 runs (6 atoms, 2,112 k-points, spin-polarised): 42 to 65 s each on 16 vCPUs (Intel Xeon), summing to 2.7 min.", "r²SCAN search for the lowest filling of the orbitals with electric field gradients on a coarser k-mesh as a check (6 atoms, 2,112 k-points, spin-polarised): 92 s on 16 vCPUs (Intel Xeon).", "r²SCAN single point (6 atoms, 972 k-points, spin-polarised): 2.5 min on 4 vCPUs (Intel Xeon).", "Together these used 3.1 vCPU-hours."]}}